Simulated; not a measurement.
{"formula": "ScAl7N8", "space_group": "Cm", "property": "a dopant's or impurity's charge states, levels and formation energy", "of": {"defect": "Er on Sc's site"}, "series": ["Guests on Sc's site in ScAl7N8 (Cm)", "Er on Sc's site in different crystals"], "results": {"r²SCAN": {"method": {"name": "r²SCAN supercell at one k-point, searched from several starting structures in PBEsol, corrected for its size, and set against HSE06's band edges, with the energies of the states that are stable or nearly so from a larger supercell of 128 atoms, with the 4f electrons of Er held in the core, as many as Er³⁺ has", "program": "VASP 6.6.1 for the supercells and the alignment of the band edges, and our DFT code for the host's permittivities, gap in HSE06 and competing phases, with our own scripts for the search, the relaxations and the size correction", "known_error": "As it's run here, against 16 measured levels of s and p elements on a site (12 in Si or Ge), this method was 0.09 eV off on average, or 7% of the gap (34% at worst), where guessing mid-gap is 31% off. That passed our mark. It gave no value for 2 more. The tests of the method as it's run here weren't blind: the calculation, and our rules for which values count, were refined after results on those cases had been seen, though nothing was fitted to them. Any level at which the 4f shell of Er gains or loses an electron is missing, and so is any charge that needs one. Localised holes have come out as much as 0.8 eV too deep, which for Zn in Ga₂O₃ was 108% of the measured depth. Formation energies were checked only for 8 interstitial 3d metals in Si, and were 0.43 eV (16%) from measured ones on average, and mostly too low.", "formation_energies": "They are VASP's, all raised by 0.35 eV, which is our DFT code's difference from it on single points at a charge of 0, each with its own elements. That is because VASP's PAW files here are lighter. The codes' difference can change with the guest's valence and bonds, so at another charge most of that shift may not apply."}, "values": {"host_band_gap_in_HSE06_eV": 5.35, "stable_charges": [1, 0], "transition_levels": [{"charges": "+1/0", "rests_on": "the carrier's orbital in the distorted cell without it, which avoids self-interaction", "above_valence_band_eV": 0.75, "below_conduction_band_eV": 4.59, "kind": "hole localised at the defect"}], "formation_energy_with_fermi_level_at_valence_band_top_eV": {"+1": 0.54, "0": 1.29, "-1": 6.87, "-2": 12.71}, "formation_energy_with_fermi_level_in_mid_gap_eV": 1.29, "growth_for_these_energies": {"chemical_potentials_from_elements_at_0_K_eV": {"Er": 0.0, "Sc": 0.0}}, "unpaired_electrons_outside_4f_shells": {"+1": 1, "0": 0}, "capture_of_a_carrier": {"charge_before": 1, "captures": "electron", "zero_phonon_line_eV": 4.59, "relaxation_energy_eV": 0.66, "mean_phonon_energy_meV": 71, "huang_rhys_factor": 9.3, "classical_barrier_to_nonradiative_capture_eV": 5.9, "emission_peak_if_radiative_eV": 3.94, "emission_width_at_300_K_eV": 0.54}}, "bader_charges": {"method": "Bader's partition of r²SCAN's density in our DFT code, on VASP's structures and spins, in units of e. They are usually much smaller than formal charges.", "by_the_cell's_charge": {"0": {"guest": 1.88, "atom_that_it_replaces": 1.87, "nearest_neighbours": [{"element": "N", "count": 4, "mean_charge": -2.34, "in_the_perfect_crystal": -2.34}]}}}, "second_code": {"method": "Our DFT code repeated the stable states in r²SCAN as single points on VASP's structures and spins, with its own PAW files and its own energies of the elements. It then searched each for a lower electronic state, with the spin free and the atoms held. The structures, the band edges, any change in a larger supercell and any hydrogen-like estimate are taken from the first calculation, so those aren't checked. For a localised carrier only the closed shell at its structure was repeated, since its energy is taken from that.", "levels_above_valence_band": {"(+1/0)": {"VASP_eV": 0.75, "dft_eV": 0.72, "difference_as_percent_of_the_gap": -0.6}}, "formation_energy_from_the_elements_in_mid_gap": {"VASP_eV": 0.94, "dft_eV": 1.29, "difference_as_percent": 36.8}, "search_by_charge": {"0": "It found no state more than 0.05 eV lower."}}}, "HSE06": {"method": {"name": "HSE06 supercell at one k-point, with the atoms relaxed from where r²SCAN left them after a search in PBEsol, and corrected for its size, with r²SCAN's changes of energy in a larger supercell of 128 atoms, with the 4f electrons of Er held in the core, as many as Er³⁺ has", "program": "Our DFT code, after the semilocal runs in VASP 6.6.1, with our own scripts for the search, the relaxations and the size correction", "known_error": "As it's run here, against 18 measured levels of s and p elements on a site (13 in Si or Ge), this method was 0.08 eV off on average, or 9% of the gap (36% at worst), and mostly too high, where guessing mid-gap is 32% off. That passed our mark. The tests of the method as it's run here weren't blind: the calculation, and our rules for which values count, were refined after results on those cases had been seen, though nothing was fitted to them. Any level at which the 4f shell of Er gains or loses an electron is missing, and so is any charge that needs one. It usually binds a localised hole less deeply than the study in r²SCAN does."}, "values": {"host_band_gap_eV": 5.35, "stable_charges": [1, 0], "transition_levels": [{"charges": "+1/0", "above_valence_band_eV": 0.45, "below_conduction_band_eV": 4.9}], "capture_of_a_carrier": {"charge_before": 1, "captures": "electron", "zero_phonon_line_eV": 4.9, "relaxation_energy_eV": 0.76, "mean_phonon_energy_meV": 72, "huang_rhys_factor": 10.6, "classical_barrier_to_nonradiative_capture_eV": 5.63, "emission_peak_if_radiative_eV": 4.14, "emission_width_at_300_K_eV": 0.59}}}, "DD-RSH-CAM": {"method": {"name": "DD-RSH-CAM supercell at one k-point, with the atoms relaxed from where r²SCAN left them after a search in PBEsol, and corrected for its size, with r²SCAN's changes of energy in a larger supercell of 128 atoms, with the 4f electrons of Er held in the core, as many as Er³⁺ has", "program": "Our DFT code, after the semilocal runs in VASP 6.6.1, with our own scripts for the search, the relaxations and the size correction", "known_error": "As it's run here, against 16 measured levels of s and p elements on a site (13 in Si or Ge), this method was 0.10 eV off on average, or 10% of the gap (42% at worst), and mostly too high, where guessing mid-gap is 31% off. That passed our mark. It gave no value for 2 more. The tests of the method as it's run here weren't blind: the calculation, and our rules for which values count, were refined after results on those cases had been seen, though nothing was fitted to them. Any level at which the 4f shell of Er gains or loses an electron is missing, and so is any charge that needs one. Localised holes have come out over 1 eV too deep, which for Li in MgO is over 150% of the measured depth."}, "values": {"host_band_gap_eV": 6.0, "stable_charges": [2, 1, 0], "transition_levels": [{"charges": "+2/+1", "above_valence_band_eV": 0.27, "below_conduction_band_eV": 5.73}, {"charges": "+1/0", "above_valence_band_eV": 1.01, "below_conduction_band_eV": 4.99}], "capture_of_a_carrier": {"charge_before": 1, "captures": "electron", "zero_phonon_line_eV": 4.99, "relaxation_energy_eV": 0.84, "mean_phonon_energy_meV": 72, "huang_rhys_factor": 11.7, "classical_barrier_to_nonradiative_capture_eV": 5.17, "emission_peak_if_radiative_eV": 4.16, "emission_width_at_300_K_eV": 0.61}}}}, "agreement": "The functionals r²SCAN, HSE06 and DD-RSH-CAM agree that this defect can turn positive (a donor level), but not on its charges: in r²SCAN and HSE06 it is stable at a charge of +1 and 0; in DD-RSH-CAM at +2, +1 and 0. A level counts here however deep it is, and needn't dope the crystal. The one level that can be compared is (+1/0): r²SCAN, HSE06 and DD-RSH-CAM put it 14%, 8% and 17% of the way up their gaps, and differ by 9% of the gap. These results aren't independent: the hybrids start from r²SCAN's structures and spins, or from each other's, and try no other charge, and r²SCAN takes HSE06's band edges.", "formation_energy_from_the_elements_in_mid_gap": {"about": "The guest comes from its element at 0 K, and any atom that it replaces returns to its own, so no compound limits their chemical potentials. The Fermi level is in the middle of HSE06's gap, and each method has its own lowest charge there. The elements have r²SCAN's structures and magnetic orders in each method, but for weak moments and moves worth under 0.05 eV, and any change that r²SCAN found in a larger supercell is added in each. Unless it's noted otherwise, the r²SCAN and rev-vdW-DF2 values are VASP's, shifted by our DFT code's difference from it on single points in r²SCAN. The HSE06 value comes from the same code and supercells as its levels, with no dispersion forces. The rev-vdW-DF2 value comes from single points in VASP on r²SCAN's structures and spins, at each charge within 0.5 eV of the lowest in r²SCAN. HSE06's and rev-vdW-DF2's formation energies haven't been checked against measurements. HSE06's value rests on elemental Sc, and a hybrid is poorly suited to a metal with partly filled d bands. The shift of VASP's values is 0.35 eV upwards. The 4f electrons of Er are held in the core, in the metal too, which may move all these values alike by some tenths of an eV.", "r²SCAN": {"program": "VASP, shifted towards our DFT code", "charge": 0, "energy_eV": 1.29}, "HSE06": {"program": "our DFT code", "charge": 0, "energy_eV": 1.48, "by_charge_with_fermi_level_at_valence_band_top_eV": {"+1": 1.04, "0": 1.48}}, "rev-vdW-DF2": {"program": "VASP, shifted towards our DFT code", "charge": 0, "energy_eV": 1.42}, "agreement": {"on_the_sign": "they agree", "spread_eV": 0.19, "spread_as_percent_of_the_mean_size": 14}}, "explaining_quantities": {"about": "These are for the first supercell, and the charges that came out stable, except those whose energy is only an estimate. Each functional relaxes from the last one's structure, and stops once it's predicted to gain under 8 meV more (16 in r²SCAN, after its first step), so distances may be a few hundredths of an Å off its own minimum, or still the last one's. One k-point can split bonds that should be equal, by as much as 6% for a soft centre in a narrow gap, and so a splitting of that size doesn't show a real distortion. A guest's move off its site may be false too. Orbitals are Kohn–Sham ones at the supercell's one k-point, which misses the band edges, and count from that functional's own valence-band top with no correction for the cell's charge, so they aren't transition levels. The nearest atoms needn't all be bonded.", "host_band_edges_on_r²SCAN's_structure_with_the_mean_potentials_aligned": {"r²SCAN": {"valence_band_top_eV": 0.0, "conduction_band_bottom_eV": 4.67}, "HSE06": {"valence_band_top_eV": -0.62, "conduction_band_bottom_eV": 4.72}}, "host_static_permittivity_in_r²SCAN_principal_values": [8.4, 8.5, 10.1], "r²SCAN": {"moments_and_shares": "within VASP's atomic spheres", "nearest_atoms_of_the_replaced_atom_Å": {"N": [2.03, 2.03, 2.04, 2.07]}, "by_charge": {"+1": {"nearest_atoms_Å": {"N": [2.11, 2.11, 2.16, 2.17]}, "guest_off_its_site_Å": 0.13, "largest_move_of_a_host_atom_Å": 0.26, "percent_of_the_trapped_carrier_on_the_guest": 29}, "0": {"no_atom_moved_in_this_functional": true, "nearest_atoms_Å": {"N": [2.13, 2.13, 2.13, 2.18]}, "guest_off_its_site_Å": 0.01, "largest_move_of_a_host_atom_Å": 0.11, "the_cell's_moment_μB": 0, "highest_filled_orbital": {"eV": 0.16, "percent_on_the_guest": 24}, "lowest_empty_orbital": {"eV": 5.28, "percent_on_the_guest": 8}}}}, "HSE06": {"moments_and_shares": "Hirshfeld's and Voronoi's, in our DFT code", "nearest_atoms_of_the_replaced_atom_Å": {"N": [2.02, 2.02, 2.03, 2.07]}, "by_charge": {"+1": {"nearest_atoms_Å": {"N": [2.11, 2.11, 2.18, 2.2]}, "guest_off_its_site_Å": 0.13, "largest_move_of_a_host_atom_Å": 0.29, "the_cell's_moment_μB": 1, "moment_on_the_guest_μB": 0.08, "highest_filled_orbital": {"eV": -0.07, "percent_on_the_guest": 1}, "lowest_empty_orbital": {"eV": 1.39, "percent_on_the_guest": 8}}, "0": {"nearest_atoms_Å": {"N": [2.13, 2.14, 2.15, 2.19]}, "guest_off_its_site_Å": 0.0, "largest_move_of_a_host_atom_Å": 0.13, "the_cell's_moment_μB": 0, "highest_filled_orbital": {"eV": 0.09, "percent_on_the_guest": 5}, "lowest_empty_orbital": {"eV": 6.09, "percent_on_the_guest": 5}}}}, "DD-RSH-CAM": {"moments_and_shares": "Hirshfeld's and Voronoi's, in our DFT code", "nearest_atoms_of_the_replaced_atom_Å": {"N": [2.02, 2.02, 2.03, 2.07]}, "by_charge": {"+2": {"nearest_atoms_Å": {"N": [2.1, 2.18, 2.18, 2.19]}, "guest_off_its_site_Å": 0.14, "largest_move_of_a_host_atom_Å": 0.23, "the_cell's_moment_μB": 2, "moment_on_the_guest_μB": 0.17, "highest_filled_orbital": {"eV": -0.12, "percent_on_the_guest": 1}, "lowest_empty_orbital": {"eV": 2.09, "percent_on_the_guest": 10}}, "+1": {"nearest_atoms_Å": {"N": [2.12, 2.12, 2.19, 2.2]}, "guest_off_its_site_Å": 0.12, "largest_move_of_a_host_atom_Å": 0.3, "the_cell's_moment_μB": 1, "moment_on_the_guest_μB": 0.09, "highest_filled_orbital": {"eV": -0.1, "percent_on_the_guest": 1}, "lowest_empty_orbital": {"eV": 2.58, "percent_on_the_guest": 10}}, "0": {"nearest_atoms_Å": {"N": [2.13, 2.14, 2.14, 2.19]}, "guest_off_its_site_Å": 0.01, "largest_move_of_a_host_atom_Å": 0.12, "the_cell's_moment_μB": 0, "highest_filled_orbital": {"eV": 0.05, "percent_on_the_guest": 5}, "lowest_empty_orbital": {"eV": 6.91, "percent_on_the_guest": 3}}}}}, "structure": {"host": {"relaxed_in": "r²SCAN", "relaxed_by": "our DFT code", "cell": {"a": 10.037, "b": 6.322, "c": 7.426, "beta": 132.42}, "sites": [["Sc", "2a", 0, 0, 0], ["Al", "2a", 0.0914, 0, 0.6677], ["Al", "2a", 0.5068, 0, 0.0055], ["Al", "2a", 0.5827, 0, 0.6645], ["Al", "4b", 0.2545, 0.253, 0.5017], ["Al", "4b", 0.3413, 0.2476, 0.1728], ["N", "2a", 0.2063, 0, 1.0004], ["N", "2a", 0.2828, 0, 0.6684], ["N", "2a", 0.7005, 0, 0.0034], ["N", "2a", 0.7621, 0, 0.6476], ["N", "4b", 0.0329, 0.2643, 0.1804], ["N", "4b", 0.4455, 0.2523, 0.5034]], "starting_structure": "an ordered model of a disordered alloy, made by putting other elements into a structure from the Materials Project or the Crystallography Open Database and relaxing it with the learned potential PET-OMat"}, "defect_in_r²SCAN": {"supercell_vectors_Å": [[-5.012, 6.322, 5.48], [5.012, 6.322, -5.48], [-5.026, 6.322, -5.484]], "the_16_nearest_atoms_from_the_guest_by_charge_Å": {"+1": [["N", -0.53, 1.7, 1.13], ["N", -0.53, -1.7, 1.13], ["N", -0.64, 0.0, -2.07], ["N", 2.17, 0.0, 0.11], ["N", -2.91, 0.0, 0.12], ["Al", -2.41, -1.62, 1.08], ["Al", -2.41, 1.62, 1.08], ["Al", -2.57, 0.0, -1.77], ["Al", 0.13, -1.64, -2.67], ["Al", 0.13, 1.64, -2.67], ["Al", 0.11, -3.18, 0.15], ["Al", 0.11, 3.18, 0.15], ["Al", 2.69, 0.0, -1.71], ["Al", 2.63, 1.56, 1.06], ["Al", 2.63, -1.56, 1.06], ["Al", 0.11, 1.6, 2.88]], "0": [["N", -0.61, 1.75, 1.05], ["N", -0.61, -1.75, 1.05], ["N", -0.67, 0.0, -2.02], ["N", 2.18, 0.0, 0.01], ["N", -3.0, 0.0, 0.03], ["Al", -2.47, -1.62, 0.97], ["Al", -2.48, 1.61, 0.97], ["Al", -2.53, 0.0, -1.86], ["Al", 0.03, 1.56, -2.75], ["Al", 0.03, -1.57, -2.75], ["Al", 0.03, 3.18, 0.05], ["Al", 2.59, 1.57, 0.96], ["Al", 0.03, -3.18, 0.05], ["Al", 2.59, -1.57, 0.97], ["Al", 2.62, 0.0, -1.82], ["Al", 0.04, 1.62, 2.78]]}}}, "notes": {"on all the methods": ["Charges from +2 to −2 were calculated, in a supercell of 64 atoms whose images lie 9.8 Å apart. There, at one mean-value k-point, away from Γ, VASP relaxed 44 defect structures with PBEsol, and then, with r²SCAN, the best at each charge that the defect held. A relaxation stops, often at its first step in the second functional, once it is predicted to gain under 4 meV more in the first or 8 meV in the second (16 after its first step), and that gain is counted. One that runs out of steps may have up to 50 meV left. The size correction (after Kumagai and Oba) uses a static permittivity of 8.4 to 10.1 by axis. Of the structures in PBEsol, 20 began from random distortions, at charges of +1, 0 and −1. Where PBEsol left other forms near the best there, the lowest few were relaxed in r²SCAN too. That stage found no clearly lower state that is counted. Afterwards the best structure was relaxed again in r²SCAN with another net moment: 2 μB at +2. Such starting structures were picked by the spins that a hybrid or a second code had found in a first pass, by close d orbitals, or by the next charge's new spin. That gave a lower state, in the first supercell by 0.08 eV at +2 (from 0 to 2 μB).", "An electron that might trap itself beside it wasn't sought.", "Only the nearest neighbours are listed, so longer bonds may be left out.", "Every value leaves out spin–orbit coupling, which in r²SCAN hardly changes the host's gap.", "The host was relaxed with its symmetry kept. On a coarser k-mesh that both codes took, VASP's gap with the supercell's PAW files differs from our DFT code's in HSE06 by −0.011 eV (−0.2%), and in DD-RSH-CAM by −0.051 eV (−0.8%). The conduction-band bottom is set by our DFT code's gap, so depths below it from VASP's cells would change by as much against VASP's own.", "DD-RSH-CAM's share of exact exchange comes from the electronic permittivity in r²SCAN, and wasn't made self-consistent. Fitted to the screening in the random-phase approximation on r²SCAN's bands, its inverse range is 1.42 Å⁻¹.", "The search can still miss a lower structure. In 91 settled defects of a random sample, twelve further random starting structures at each charge that they held lowered the least energy at some Fermi level by over 0.1 eV in 11, in r²SCAN's first supercell. The median of those falls was 0.4 eV (17% of the gap), and the largest 1.9 eV. Counting unstable charges too, 27 of 424 states fell by over 0.1 eV. This record's values include no such further random structures.", "To scale any error here, 0.1 eV is 1.9% of this crystal's gap in HSE06. The tests and other runs of ours that the methods' notes cite mostly used earlier builds of the programs."], "on r²SCAN": ["Aligned by the mean electrostatic potential, HSE06's valence-band top lies 0.62 eV below r²SCAN's, and its conduction-band bottom 0.05 eV above r²SCAN's, whose gap is 4.67 eV with the supercell's settings. Unless it is said below, a deep level stays put while those edges move, so its depth changes by that edge's shift.", "With r²SCAN, VASP also relaxed the states that are stable or nearly so in a larger supercell, of 128 atoms whose images lie 11.9 Å apart, and corrected them likewise. That changed their energies by +0.03 eV at +1, −0.01 eV at +1 with the hole trapped, +0.01 eV at 0 and +0.08 eV at −1. The results include those changes, while the structures and the relaxation that follows a capture are the first cell's. Any other charge takes the change of the nearest one that was repeated without a trapped carrier. Counting from the valence-band top, the first cell alone gave (+1/0) at 0.73 eV.", "At the level (+1/0) the hole is localised on and around one N (one with 3 Al and 1 Er neighbours). Its energy is taken from the orbital that it empties, in the distorted cell with that orbital filled, since r²SCAN would spread it out, and moves with the valence-band top from r²SCAN to HSE06. No negative state was found to be stable in the gap (though the crossing (0/−1) lies only 0.23 eV inside the conduction band).", "At a charge of 0, it has 4 N at 2.13 to 2.18 Å, where Sc had 4 N at 2.02 to 2.07 Å. At a charge of +1 the defect has the localised hole. 42% of its orbital is on one N, with 29% on one Er and 12% in all on two more N nearby. The first N's 3 bonds to Al, of 1.86 Å, lengthen by between 0.05 and 0.08 Å, and its bond to Er, of 2.13 Å, lengthens by 0.03 Å.", "At a charge of +1 the defect can capture an electron from the conduction-band bottom, which frees 4.59 eV. The atoms then move, by 1.8 amu^½ Å in mass-weighted distance, and give 0.66 eV to phonons, so the emission peaks at 3.94 eV. Of that relaxation, 0.21 eV is the correction for the cell's size, mostly for the ions' polarisation beyond it. The motion and its forces are only those within the cell. By the forces that set off that motion, the phonons' mean energy is 71 meV, and so the Huang–Rhys factor is 9.3. That makes the band 0.51 eV wide at half its height in the cold, and 0.54 eV at 300 K. The two states' parabolas cross 5.9 eV up, which is the classical barrier to capture without light. Any error in HSE06's gap passes into these energies. Stiff modes rule the phonons' mean energy, so the Huang–Rhys factor is a lower bound. This isn't the light of a transition within Er's own d or f shells, which wasn't calculated. In our tests of an earlier version of this method in GaN, emission peaks were 0.15 to 0.9 eV too low, or 4 to 26% of its gap.", "The 4f electrons of Er are held in the core, so any band edge, level or trapping that they would bring is left out.", "By this method a hole also traps itself in the perfect crystal, by 0.40 eV, so no more than the rest of its depth binds it to the defect.", "These numbers aren't settled, and are only for information. With the Fermi level at the valence-band top, the formation energy came out at 1.76 eV at a charge of +2.", "HSE06 often makes so wide a gap too narrow, by a few tenths of an eV or, in the widest, by over 2 eV, so levels may lie further from one edge or both than is given, and one just inside the true gap may be missed. The edges' error also passes into the formation energies of charged states, and of those with a shallow or localised carrier.", "The formation energies count from the elements at 0 K, and not from a real growth, since a compound that limits that is held out so that predictions can be checked on it. So they don't tell how readily the defect forms, and may be below zero."], "on HSE06": ["Our DFT code then relaxed the perfect cell and seven of the defect's structures in HSE06, on the same lattice. The perfect cell's atoms moved by up to 0.01 Å, which gained 0.01 eV, and the defect's structures were given the same moves beforehand. The valence-band top and the gap of 5.35 eV are HSE06's by our DFT code for the crystal's own cell, whose atoms were relaxed likewise, but on a k-mesh and with its symmetry kept. That hardly changed the gap.", "At each structure's end our DFT code searched for a lower electronic state, with the net spin free. The atoms were held in that search, so it can miss a state that is lower only once they have moved. For the states that count it found none more than 0.03 eV lower.", "With r²SCAN, VASP also relaxed the states that are stable or nearly so in a larger supercell, of 128 atoms whose images lie 11.9 Å apart, and corrected them likewise. That changed their energies by −0.01 eV at +1, +0.01 eV at 0 and +0.08 eV at −1. HSE06 wasn't run in that cell, and its energies at those charges are given the same changes. Any other charge takes the change of the nearest one that was repeated without a trapped carrier. Where its own hole is spread and not trapped, that state takes the change of the one without it.", "As the Fermi level rises through the gap, the defect's charge goes from +1 to 0. (+1/0) lies 0.45 eV above the valence-band top and 4.90 eV below the conduction-band bottom. No negative state was found to be stable in the gap (though the crossing (0/−1) lies only 0.20 eV inside the conduction band).", "Counting from the valence-band top, the study from r²SCAN's energies, in the same gap, has (+1/0) at 0.75 eV. That study's energy at a charge of +1 isn't plain r²SCAN's, whose self-interaction tends to spread a carrier. The trapped hole's energy is taken from its orbital, as calculated in the same structure without that carrier.", "At a charge of 0, it has 4 N at 2.13 to 2.19 Å, where Sc had 4 N at 2.02 to 2.06 Å. At a charge of +1, with one unpaired electron and 57% of the atoms' spin on one N, it has 4 N at 2.11 to 2.20 Å, where Sc had 4 N at 2.02 to 2.06 Å.", "The defect's own relaxation in HSE06 gained 0.20 eV at +2, 0.07 eV at +1, 0.01 eV at 0, 0.02 eV at −1 and 0.03 eV at −2. With self-interaction taken out, the study in r²SCAN traps a hole 0.75 eV from the valence-band top, at a charge of +1. Methods can differ by half an eV or more on such a carrier, even on one structure.", "At a charge of +1 the defect can capture an electron from the conduction-band bottom, which frees 4.90 eV. The atoms then move, by 2.0 amu^½ Å in mass-weighted distance, and give 0.76 eV to phonons, so the emission peaks at 4.14 eV. Of that relaxation, 0.21 eV is the correction for the cell's size, mostly for the ions' polarisation beyond it. The motion and its forces are only those within the cell. By the forces that set off that motion, the phonons' mean energy is 72 meV, and so the Huang–Rhys factor is 11. That makes the band 0.55 eV wide at half its height in the cold, and 0.59 eV at 300 K. The two states' parabolas cross 5.6 eV up, which is the classical barrier to capture without light. Any error in HSE06's gap passes into these energies. Stiff modes rule the phonons' mean energy, so the Huang–Rhys factor is a lower bound. This isn't the light of a transition within Er's own d or f shells, which wasn't calculated. This hybrid's light, as it's calculated here, wasn't checked against measurement.", "The 4f electrons of Er are held in the core, so any band edge, level or trapping that they would bring is left out.", "HSE06 often makes so wide a gap too narrow, by a few tenths of an eV or, in the widest, by over 2 eV, so levels may lie further from one edge or both than is given, and one just inside the true gap may be missed.", "The search can miss holes that are trapped on separate anions, and the hybrid was given a further start for them only where its notes say so, on one choice of atoms. So a state with several holes may lie lower than any here, by some tenths of an eV or more, which would move or add levels on the valence band's side."], "on DD-RSH-CAM": ["Our DFT code then relaxed the perfect cell and seven of the defect's structures in DD-RSH-CAM, on the same lattice. The perfect cell's atoms moved by up to 0.01 Å, which gained 0.01 eV, and the defect's structures were given the same moves beforehand. The valence-band top and the gap of 6.00 eV are DD-RSH-CAM's by our DFT code for the crystal's own cell, whose atoms were relaxed likewise, but on a k-mesh and with its symmetry kept. That hardly changed the gap. DD-RSH-CAM's share of exact exchange falls from 100% at short range to 22% at long range, which is the inverse of the crystal's electronic permittivity, and is half way between at 0.3 Å.", "At each structure's end our DFT code searched for a lower electronic state, with the net spin free. The atoms were held in that search, so it can miss a state that is lower only once they have moved. For the states that count it found none more than 0.03 eV lower.", "With r²SCAN, VASP also relaxed the states that are stable or nearly so in a larger supercell, of 128 atoms whose images lie 11.9 Å apart, and corrected them likewise. That changed their energies by −0.01 eV at +1, +0.01 eV at 0 and +0.08 eV at −1. DD-RSH-CAM wasn't run in that cell, and its energies at those charges are given the same changes. Any other charge takes the change of the nearest one that was repeated without a trapped carrier. Where its own hole is spread and not trapped, that state takes the change of the one without it.", "As the Fermi level rises through the gap, the defect's charge goes from +2 to +1, then 0. (+2/+1) lies 0.27 eV above the valence-band top and 5.73 eV below the conduction-band bottom. (+1/0) lies 1.01 eV above the valence-band top and 4.99 eV below the conduction-band bottom. No negative state was found to be stable in the gap (though the crossing (0/−1) lies only 0.11 eV inside the conduction band).", "Counting from the valence-band top, the study from r²SCAN's energies, in HSE06's gap of 5.3 eV, has (+1/0) at 0.75 eV. That puts (+1/0) 4.59 eV below HSE06's conduction-band bottom. That study's energy at a charge of +1 isn't plain r²SCAN's, whose self-interaction tends to spread a carrier. The trapped hole's energy is taken from its orbital, as calculated in the same structure without that carrier.", "At a charge of 0, it has 4 N at 2.13 to 2.19 Å, where Sc had 4 N at 2.02 to 2.06 Å. At a charge of +1, with one unpaired electron and 64% of the atoms' spin on one N, it has 4 N at 2.12 to 2.20 Å, where Sc had 4 N at 2.02 to 2.06 Å. At a charge of +2, with two unpaired electrons and 61% of the atoms' spin on two N, it has 4 N at 2.10 to 2.19 Å, where Sc had 4 N at 2.02 to 2.06 Å.", "The defect's own relaxation in DD-RSH-CAM gained 0.32 eV at +2, 0.11 eV at +1, 0.01 eV at 0, 0.03 eV at −1 and 0.05 eV at −2. With self-interaction taken out, the study in r²SCAN traps a hole 0.75 eV from the valence-band top, at a charge of +1. Methods can differ by half an eV or more on such a carrier, even on one structure.", "At a charge of +1 the defect can capture an electron from the conduction-band bottom, which frees 4.99 eV. The atoms then move, by 1.9 amu^½ Å in mass-weighted distance, and give 0.84 eV to phonons, so the emission peaks at 4.16 eV. Of that relaxation, 0.21 eV is the correction for the cell's size, mostly for the ions' polarisation beyond it. The motion and its forces are only those within the cell. By the forces that set off that motion, the phonons' mean energy is 72 meV, and so the Huang–Rhys factor is 12. That makes the band 0.58 eV wide at half its height in the cold, and 0.61 eV at 300 K. The two states' parabolas cross 5.2 eV up, which is the classical barrier to capture without light. Any error in DD-RSH-CAM's gap passes into these energies. Stiff modes rule the phonons' mean energy, so the Huang–Rhys factor is a lower bound. This isn't the light of a transition within Er's own d or f shells, which wasn't calculated. This hybrid's light, as it's calculated here, wasn't checked against measurement.", "The 4f electrons of Er are held in the core, so any band edge, level or trapping that they would bring is left out. That near the valence-band top, and at so high a charge, (+2/+1) may not lie in the gap at all, given the error of the correction for the cell's size.", "In the study in r²SCAN, the last hole at a charge of +2 is bound hardly more deeply, if at all, than one that traps itself in the perfect crystal, which gains 0.40 eV with its self-interaction avoided. So it may belong or pass to the host, and that charge may not be stable.", "The search can miss holes that are trapped on separate anions, and the hybrid was given a further start for them only where its notes say so, on one choice of atoms. So a state with several holes may lie lower than any here, by some tenths of an eV or more, which would move or add levels on the valence band's side."]}, "run_times": ["HSE06 single point, with a search for lower states, in our DFT code, 2 runs (64 atoms): 84 to 113 s each on 8 vCPUs (AMD EPYC, Intel Xeon).", "HSE06 relaxation, with a search for lower states, in our DFT code, 8 runs (64 atoms): 65 to 706 s each on 8 vCPUs (AMD EPYC, Intel Xeon).", "HSE06 band edges of the host in our DFT code (16 atoms): 15 s on 16 vCPUs (AMD EPYC).", "HSE06 relaxation of the host's own cell in our DFT code (16 atoms): 73 s on 8 vCPUs (Intel Xeon).", "HSE06 band edges of the host in our DFT code (16 atoms): 43 s on 8 vCPUs (AMD EPYC).", "DD-RSH-CAM single point, with a search for lower states, in our DFT code, 2 runs (64 atoms): 123 to 198 s each on 8 vCPUs (AMD EPYC, Intel Xeon).", "DD-RSH-CAM relaxation, with a search for lower states, in our DFT code, 8 runs (64 atoms): 95 to 1,687 s each on 8 vCPUs (AMD EPYC, Intel Xeon).", "DD-RSH-CAM band edges of the host in our DFT code (16 atoms): 23 s on 16 vCPUs (AMD EPYC).", "DD-RSH-CAM relaxation of the host's own cell in our DFT code (16 atoms): 127 s on 8 vCPUs (Intel Xeon).", "DD-RSH-CAM band edges of the host in our DFT code (16 atoms): 192 s on 8 vCPUs (Intel Xeon).", "HSE06 single point of a reference in our DFT code, 2 runs (2 atoms): 32 to 49 s each on 8 vCPUs (AMD EPYC).", "r²SCAN single point, with a search for lower states, in our DFT code, 3 runs (64 atoms): 20 to 48 s each on 8 vCPUs (AMD EPYC, Intel Xeon).", "r²SCAN single point of a reference in our DFT code, 2 runs (2 atoms): 5 to 8 s each on 8 vCPUs (AMD EPYC)."]}